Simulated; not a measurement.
{"formula": "CrSnF4", "space_group": "I4_1md", "property": "electric field gradients and quadrupole couplings", "method": {"name": "r²SCAN+U (U = 1 eV on Cr)", "program": "dft", "known_error": "In our tests on 74 crystals, none a known magnet or with a U, 83 quadrupole couplings lay typically 10% from the measured ones, but small ones can be far off, and in four salts with nearly degenerate d orbitals Fe's Mössbauer splittings were mostly 1.6 to 3 times too large."}, "notes": ["The gradients are for atoms at rest. Vzz is the tensor's principal value of largest size. A coupling is the size of eQVzz/h, for the isotope's tabulated quadrupole moment Q (Stone, IAEA, INDC(NDS)-0833, 2021). A site's number counts its element's sites in the structure's order.", "Spin–orbit coupling is left out, which can move the gradients at and beside Sn. In our tests it moved some heavy elements' by next to nothing, and Bi's in Bi₂Se₃ by over half.", "The gradients are those of the magnetic state, whose order, uneven filling of the orbitals or slight distortion can give a site a gradient or an asymmetry that the structure's symmetry forbids. Where it makes a site's atoms differ, the largest is given. An NQR line leaves out the hyperfine field of that order, which would split it.", "The remaining notes are on the crystal's structure and ground state.", "In our tests on five chlorides and bromides, the gap in r²SCAN with a U was up to 1.5 eV too narrow. We have tested no fluoride, whose gap may be several eV too narrow.", "r²SCAN+U can choose the wrong magnetic order, or give one to a crystal that really has none."], "caution": "Some of these results are doubtful; see the notes after them.", "values": {"sites": {"Cr": {"Vzz_1e21_V_per_m2": 8.35, "asymmetry": 0.03, "Vzz_axis": "at right angles to c (towards a neighbouring F)", "isotope": "53Cr", "quadrupole_coupling_size_MHz": 30.3, "highest_NQR_line_MHz": 15.1}, "Sn": {"Vzz_1e21_V_per_m2": 6.65, "asymmetry": 0.96}, "F1": {"Vzz_1e21_V_per_m2": 7.88, "asymmetry": 0.42}, "F2": {"Vzz_1e21_V_per_m2": -5.7, "asymmetry": 0.59}}}, "structure": {"cell": {"a": 7.194, "c": 7.246}, "sites": [["Cr", "4a", 0, 0, 0], ["Sn", "4a", 0, 0, 0.4953], ["F", "8b", 0, 0.2758, 0.0296], ["F", "8b", 0, 0.3216, 0.4916]], "relaxed_in": "r²SCAN+U (U = 1 eV on Cr)", "starting_structure": "a calculated one from the Alexandria database"}, "ground_state": {"method": "r²SCAN+U", "program": "dft", "energy_above_hull_meV_per_atom": 211, "magnetic_order": "ferromagnetic"}, "notes_on_the_results": {"notes": ["Among the atoms of Cr, Vzz lies along 2 different directions.", "By Löwdin's projections, Cr's d orbitals hold 4.38 electrons, and dxy + dx²−y² − (dxz + dyz)/2 − dz² is +0.72, with z along the axis of Vzz. These counts move charge from anions to cations, so they compare only between sites with like neighbours, and to about 0.03 electron. A positive imbalance makes Vzz more positive, but uneven p orbitals, which aren't counted, often outweigh it.", "Where the asymmetry is near 1, Vzz's sign and axis say little.", "The remaining notes are on the crystal's structure and ground state.", "Another structure of this formula, one from Alexandria in space group C2/c, lies 129 meV per atom below the crystal.", "The electrons with a U may settle in several states, and this is the lowest that a search found in this cell."]}, "run_times": {"this_property": ["r²SCAN+U single point with electric field gradients (12 atoms, 6×6×6 k-mesh, spin-polarised): 39 s on 4 vCPUs (AMD EPYC).", "r²SCAN+U single point (12 atoms, 6×6×6 k-mesh, spin-polarised): 51 s on 4 vCPUs (AMD EPYC).", "Together these used 6.0 vCPU-minutes."]}}